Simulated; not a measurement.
{"formula": "Na3LiPt2O6", "space_group": "C2/m", "property": "relaxed structure and formation energy", "method": {"name": "r²SCAN", "program": "our DFT code", "known_error": "On oxides and halides in our tests, it missed measured formation enthalpies by 0.07 eV per atom and volumes by 1% on average. Its competing phases and elements may have used any of our builds. Put on one zero, their energies agreed within 0.13 meV per atom in nine of ten, but about one magnetic run in fifty ended in another state."}, "notes": ["A learned potential took the relaxation's first steps, and DFT finished it. No distortion of lower symmetry was looked for, except any that an order of spins or orbitals brings, so the crystal may be unstable against one.", "The values with spin–orbit coupling rest on a further run, with no atom moved. All the others leave it out. In our tests on six compounds, our DFT code and VASP differed by 0.01 eV per atom on average in the coupling's effect on the formation energy.", "The hull is built from a list of measured and predicted phases of these elements, in the same method. Most of those were relaxed by a learned potential and then loosely by DFT, which in a few left the potential's cell as it was.", "In our tests the cohesive energies of 22 transition metals missed by 0.4 eV per atom on average, and a compound carries its elements' errors in proportion.", "A label such as Na1 counts that element's sites, in the structure's order.", "The formation energy is relative to bcc Na, bcc Li, fcc Pt and O₂ molecules.", "Our list of phases has no other structure of this formula, so none was compared.", "In our tests on compounds of Rh, Ir, Pd, Pt or Au with oxygen or a halogen, the gap in r²SCAN was typically 30 to 50% narrower than HSE06's, which may itself be too wide."], "values": {"formation_energy_eV_per_atom": -1.399, "energy_above_hull_meV_per_atom": 0, "cohesive_energy_eV_per_atom": 4.17, "band_gap_eV": 2.24, "gap_is_direct": false, "least_direct_gap_eV": 2.46, "density_g_per_cm3": 7.28, "volume_Å3_per_atom": 10.68, "magnetic_order": "none", "formation_energy_with_spin_orbit_eV_per_atom": -1.413, "band_gap_with_spin_orbit_eV": 2.18, "least_direct_gap_with_spin_orbit_eV": 2.31, "dimensions_of_bonding": 3, "is_polar": false, "nearest_neighbours_Å": {"Pt–O": 2.04, "Li–O": 2.13, "Na–O": 2.31}, "neighbours": {"Na1": "6 O (2 at 2.31 and 4 at 2.38 Å) [NaO₆ octahedron, angles 81 to 99°]", "Na2": "6 O (4 at 2.34 and 2 at 2.38 Å) [NaO₆ octahedron, angles 80 to 101°]", "Li": "6 O at 2.13 Å [LiO₆ octahedron, angles 82 to 98°]", "Pt": "6 O at 2.04 Å [PtO₆ octahedron, angles 82 to 96°]", "O1": "2 Pt at 2.04 Å, 1 Li at 2.13 Å and 3 Na (1 at 2.31 and 2 at 2.34 Å)", "O2": "2 Pt at 2.04 Å, 1 Li at 2.13 Å and 3 Na (1 at 2.34 and 2 at 2.38 Å)"}, "shortest_distances_of_other_pairs_Å": {"Na–Na": 2.97, "Li–Pt": 3.08, "Pt–Pt": 3.08, "Na–Li": 3.12, "Na–Pt": 3.14}, "lowest_mixture_of_other_formulas": [{"formula": "Na2PtO3", "space_group": "Fddd", "share_of_atoms": 0.75, "formation_energy_eV_per_atom": -1.335, "structure_is_from": "the Materials Project"}, {"formula": "Li2PtO3", "space_group": "C2", "share_of_atoms": 0.25, "formation_energy_eV_per_atom": -1.495, "structure_is_from": "the Materials Project"}], "energy_above_that_mixture_meV_per_atom": -23}, "structure": {"cell": {"a": 5.346, "b": 9.259, "c": 5.479, "beta": 109}, "sites": [["Na", "2a", 0, 0, 0], ["Na", "4g", 0, 0.3397, 0], ["Li", "2d", 0, 0.5, 0.5], ["Pt", "4h", 0, 0.1668, 0.5], ["O", "4i", 0.2225, 0, 0.7034], ["O", "8j", 0.2413, 0.3267, 0.7042]], "relaxed_in": "r²SCAN", "before_relaxation": {"source": "a calculated one from the Alexandria database", "space_group": "C2/m", "cell": {"a": 5.435, "b": 9.408, "c": 5.568, "beta": 109.01}, "sites": [["Na", "2a", 0, 0, 0], ["Na", "4g", 0, 0.339, 0], ["Li", "2d", 0, 0.5, 0.5], ["Pt", "4h", 0, 0.1669, 0.5], ["O", "4i", 0.2211, 0, 0.7026], ["O", "8j", 0.2415, 0.3262, 0.703]]}}, "notes_on_the_results": {"notes": ["Through its 6 O, each Na shares edges with 6 Na, 2 Li and 4 Pt, and corners with 2 Li and 4 Pt. Through its 6 O, Li shares edges with 6 Na and 6 Pt, and corners with 6 Na. Through its 6 O, Pt shares edges with 6 Na, 3 Li and 3 Pt, and corners with 6 Na.", "The relaxed crystal is itself among the listed phases, one from Alexandria.", "No moments survive from a start with parallel spins.", "The band gap is indirect, from the zone-boundary point k = (0, 1, 0) to a point near k = (0.24, 1, 0.33). The least direct gap lies at a point near k = (0.13, 0.96, 0.3). Here k is in the reciprocal axes of the conventional cell."]}, "run_times": {"relaxation_and_ground_state": ["The learned potential PET-MAD, first guess at the structure, which DFT may not use (12 atoms): 12 s on 4 vCPUs (Intel Xeon).", "Our DFT code, r²SCAN single point, 3 runs (12 atoms): from 8 s (60 k-points) to 14 s (288 k-points) on 4 vCPUs (Intel Xeon), summing to 34 s.", "Our DFT code, r²SCAN relaxation (12 atoms, 84 k-points, 6 steps): 14 s on 4 vCPUs (Intel Xeon).", "Our DFT code, r²SCAN single point with band energies (12 atoms, 84 k-points, bands at 151 k-points): 7 s on 16 vCPUs (Intel Xeon).", "Our DFT code, r²SCAN single point with band energies (12 atoms, 84 k-points, bands at 32 k-points): 10 s on 4 vCPUs (Intel Xeon).", "Our DFT code, r²SCAN+SOC single point with band energies (12 atoms, 60 k-points, bands at 12 k-points): 6 s on 16 vCPUs (Intel Xeon).", "Together these used 8.1 vCPU-minutes."]}}